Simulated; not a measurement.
{"formula": "PbPaCl6", "space_group": "C2/m", "property": "electric field gradients and quadrupole couplings", "method": {"name": "r²SCAN+rVV10", "program": "dft", "known_error": "In our tests on 74 crystals, none a known magnet or with a U, 83 quadrupole couplings lay typically 10% from the measured ones, but small ones can be far off, and in four salts with nearly degenerate d orbitals Fe's Mössbauer splittings were mostly 1.6 to 3 times too large."}, "notes": ["The gradients are for atoms at rest. Vzz is the tensor's principal value of largest size. A coupling is the size of eQVzz/h, for the isotope's tabulated quadrupole moment Q (Stone, IAEA, INDC(NDS)-0833, 2021). A site's number counts its element's sites in the structure's order.", "Spin–orbit coupling is left out, which can move the gradients at and beside Pb and Pa. In our tests it moved some heavy elements' by next to nothing, and Bi's in Bi₂Se₃ by over half.", "We haven't compared a gradient at Pb with measurement, so the known error doesn't cover it.", "The gradients are those of the magnetic state, whose order, uneven filling of the orbitals or slight distortion can give a site a gradient or an asymmetry that the structure's symmetry forbids. Where it makes a site's atoms differ, the largest is given. An NQR line leaves out the hyperfine field of that order, which would split it.", "The remaining notes are on the crystal's structure and ground state.", "Few compounds of Pa have been made, so a missing competing phase is likelier than usual.", "A partly filled 5f shell has several states in r²SCAN, and a calculation can end in one that is up to 0.1 eV per atom above the lowest, with another gap and another ranking of the magnetic orders.", "r²SCAN puts the filled 5f levels of protactinium too high and the empty ones too low, so the real gap may be much wider than r²SCAN's, as it was by 1.5 to 2 eV in our tests of three dioxides.", "The ground state's two gaps alone don't show whether spin–orbit coupling has inverted the bands.", "With spin–orbit coupling a gap in r²SCAN+rVV10 is usually too narrow, unless the bands are inverted, so it needn't be nearer the real one than the gap without.", "r²SCAN+rVV10 can choose the wrong magnetic order, or give one to a crystal that really has none."], "caution": "Some of these results are doubtful; see the notes after them.", "values": {"sites": {"Pb": {"Vzz_1e21_V_per_m2": -9.15, "asymmetry": 0.08}, "Pa": {"Vzz_1e21_V_per_m2": null}, "Cl1": {"Vzz_1e21_V_per_m2": 8.39, "asymmetry": 0.09, "Vzz_axis": "along its bonds to Pa and Pb", "isotope": "35Cl", "quadrupole_coupling_size_MHz": 16.6, "highest_NQR_line_MHz": 8.3}, "Cl2": {"Vzz_1e21_V_per_m2": -4.81, "asymmetry": 0.8, "Vzz_axis": "at 88° to its shortest bond (to Pa)", "isotope": "35Cl", "quadrupole_coupling_size_MHz": 9.49, "highest_NQR_line_MHz": 5.23}}}, "structure": {"cell": {"a": 6.946, "b": 10.849, "c": 6.866, "beta": 105.23}, "sites": [["Pb", "2a", 0, 0, 0], ["Pa", "2d", 0, 0.5, 0.5], ["Cl", "4i", 0.2366, 0, 0.7151], ["Cl", "8j", 0.2175, 0.333, 0.7457]], "relaxed_in": "r²SCAN+rVV10", "starting_structure": "a calculated one from the Open Quantum Materials Database"}, "ground_state": {"method": "r²SCAN+rVV10", "program": "dft", "energy_above_hull_meV_per_atom": 54, "magnetic_order": "ferromagnetic", "kind_of_order_is_decided_in_this_method": false}, "notes_on_the_results": {"notes": ["In 10²¹ V/m², Vzz comes out as −11.5 (asymmetry 0.74) at Pa. That isn't given as a value, since the f shell may be partly filled, and this calculation can't be relied on for which of its orbitals are filled.", "By Löwdin's projections, Cl1's p orbital along the axis of Vzz holds 1.67 electrons, and the two across it 1.85 each on average; Cl2's p orbital along the axis of Vzz holds 1.85 electrons, and the two across it 1.75 each on average. These counts move charge from anions to cations, so they compare only between sites with like neighbours, and to about 0.03 electron. In our tests an imbalance of under 0.2 electron followed the gradient poorly.", "Where the asymmetry is near 1, Vzz's sign and axis say little.", "The remaining notes are on the crystal's structure and ground state.", "The ground state's moments on protactinium are the spins alone, without the orbital moments that spin–orbit coupling brings. The real moments on protactinium, and their order, may be quite different, or they may vanish.", "The magnetic order is undecided, since the lowest states are too close to rank with confidence.", "The gap depends on the order: in r²SCAN+rVV10 and on the same k-points, another state, with opposed spins and no net moment, has a gap that is 0.13 eV wider."]}, "run_times": {"this_property": ["r²SCAN+rVV10 single point with electric field gradients (8 atoms, 192 k-points, spin-polarised): 36 s on 16 vCPUs (Intel Xeon).", "r²SCAN+rVV10 single point (8 atoms, 192 k-points, spin-polarised): 53 s on 16 vCPUs (Intel Xeon).", "Together these used 24 vCPU-minutes."]}}